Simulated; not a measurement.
{"material": "amorphous SiO₂/largely crystalline HfO₂ with an oxide layer of 75% B and 25% Sm", "family": "dipole layers between amorphous silica and largely crystalline hafnia", "design": {"dopant": "Sm", "codopant": "B", "share": 75}, "added_cations_1e14_per_cm2": {"B": 5.44, "Sm": 1.81}, "method": "Learned potentials made this structure. NEP89 quenched the two films, and PET-MAD relaxed them, and then, with every mass set to 25 u, melted the middle of the stack at 5000 K, held it at 3200 K for 4.5 ps, cooled it to 1400 K in 9 ps and then to 100 K, and relaxed it. r²SCAN in our DFT code at 500 eV (PAW, Γ point, dipole correction) then relaxed it for up to 12 steps, towards 0.12 eV/Å. Atoms tagged 0 stayed where the potentials put them, and those tagged 2 moved as one body. The undoped stacks' and crystalline oxides' values were calculated beforehand in our DFT code, with the same PAW files. A threshold shift is the vacuum step of a blank, which is the same stack with a layer of HfO₂, less this stack's. The learned potential is poor for open 4f shells, so it melted Y in place of Sm, and only the DFT relaxation tells the two apart. There Sm is trivalent, with its 4f electrons held in the core, so their levels are left out of the gap.", "check_against_measurements": "This method missed its check: for six elements, differences between mean shifts were 0.32 V off, where 0.25 was allowed and predicting no change gives 0.44. That supports a large change's direction, and not its size. The other quantities are unchecked. No measured shift was compared for B. No measured shift was compared for Sm.", "limits": "There is no silicon channel, gate metal or fixed charge, and the layer was put at the interface by hand. The potentials have no explicit long-range electrostatics. PET-MAD's energies favour large dipoles more than r²SCAN's do, so it probably exaggerates differences between layers. The slab's free faces can set its gap. The melt's height is fixed by an assumed volume for each oxide, which the added thickness mostly repeats.", "note": "This is one small glass. Its step scatters from glass to glass by 0.6 to 1.2 V, depending on the layer, so only the mean of many is a prediction. A state's shares are as our DFT code divides it among the atoms, and another division would give other shares.", "caution": "Some of these results are doubtful; see the notes after them.", "zero_of_the_shifts": "The blank only adds HfO₂ to HfO₂, which should shift nothing, yet its vacuum step lies 0.26 ± 0.05 V from that of the stack with no layer, for an unknown cause. So the zero of these shifts is unsure by about that much, and those from the blank were mostly more negative than the measured ones. This layer's mean shift is negative from the blank and positive from the stack with no layer, so the calculation doesn't show which way it moves a threshold.", "threshold_shift_of_all_cells_V": {"mean": -0.208, "standard_error": 0.078, "cells": 127, "mean_from_the_stack_with_no_layer": 0.052}, "r2SCAN": {"vacuum_step_hafnia_less_silica_eV": -1.856, "slab_gap_eV": 3.808, "highest_filled_state_shares": {"Si": 0.0, "O": 0.92, "Hf": 0.01, "B": 0.03, "Sm": 0.03}, "lowest_empty_state_shares": {"Si": 0.0, "O": 0.37, "Hf": 0.63, "B": 0.0, "Sm": 0.0}, "threshold_shift_V": -0.546, "largest_force_left_eV_per_angstrom": 0.104, "dopants": {"B": {"effective_coordination_number": 2.95, "oxygen_bond_angstrom": 1.365, "share_of_its_oxygens_on_Si": 0.13, "share_of_its_oxygens_on_Hf": 0.53}, "Sm": {"effective_coordination_number": 5.26, "oxygen_bond_angstrom": 2.339, "share_of_its_oxygens_on_Si": 0.64, "share_of_its_oxygens_on_Hf": 0.27}}, "Si_O_Si_bridges": 43, "oxygens_on_one_Si": 10, "O_O_bonds": 0}, "structure_from_the_learned_potentials": {"cell_angstrom": [10.5, 10.5, 29.0], "elements": "Si O O O O O Si Si Si O O Si O O O O Si O Si O O Si Si O O O Si O O Si O O Si Si O Si O Si O O Si Si Si O O O O O Si O O O O O O O O O Si O O O Si O Si O Si O O O Si O Hf Hf Hf O O O O O O O O O O O O Hf Hf Hf O O Hf Hf Hf O Hf Hf O Hf Hf O O O O O Hf O O O Hf Hf O Hf O O O Hf O Hf O O O O O O O O Hf O O O O O O Hf Hf Hf O Hf O O O O O B O O O O O Sm B B O B Sm O O B B O O O", "tags": "11100010111010010101100000010100011110001100100101010010101101101001010122221122211221111112112221212121112211112111221221111222221221212221112211111111111111111111", "positions_angstrom": [[8.015, 5.324, 11.172], [8.988, 5.107, 9.904], [4.776, 0.387, 10.134], [1.648, 9.165, 5.685], [3.771, 7.743, 5.307], [7.476, 1.032, 5.948], [4.801, 8.554, 13.347], [8.667, 5.42, 8.361], [4.612, 6.958, 16.204], [3.541, 7.896, 12.452], [4.785, 2.754, 11.33], [5.131, 8.196, 6.094], [0.377, 0.094, 12.952], [7.151, 5.95, 8.241], [3.136, 3.356, 7.25], [7.865, 6.909, 11.345], [9.757, 3.975, 6.339], [7.909, 3.751, 14.562], [4.71, 3.02, 7.222], [2.082, 4.209, 12.267], [1.864, 4.269, 9.471], [0.182, 9.459, 6.301], [2.316, 7.725, 6.003], [6.136, 0.165, 7.97], [9.752, 8.157, 5.963], [8.655, 4.036, 7.527], [6.038, 0.501, 6.41], [1.29, 8.907, 11.246], [9.465, 2.635, 5.533], [2.341, 4.928, 10.879], [4.958, 1.707, 6.284], [1.26, 6.576, 5.584], [10.224, 6.617, 6.148], [2.513, 7.85, 11.162], [4.562, 10.086, 13.683], [5.396, 1.927, 10.085], [6.818, 2.206, 12.986], [5.891, 5.716, 7.252], [1.317, 1.88, 8.552], [0.708, 3.971, 7.056], [6.284, 10.42, 9.551], [5.132, 4.388, 11.567], [0.189, 0.71, 8.71], [9.818, 6.382, 7.72], [6.546, 4.689, 10.875], [0.458, 9.828, 7.877], [9.933, 0.17, 5.585], [6.935, 1.356, 10.092], [9.016, 1.282, 6.301], [3.975, 5.166, 10.756], [6.062, 6.858, 6.078], [10.414, 0.358, 10.269], [9.345, 1.273, 7.922], [4.539, 5.926, 8.144], [3.524, 7.912, 9.891], [2.402, 7.455, 7.613], [0.726, 2.101, 14.576], [9.585, 5.311, 5.41], [10.49, 9.859, 11.569], [1.736, 6.435, 11.045], [4.741, 8.423, 7.665], [8.75, 5.966, 14.302], [0.61, 0.479, 14.514], [5.104, 2.772, 8.766], [7.538, 8.457, 11.548], [5.697, 9.625, 5.588], [1.774, 3.389, 8.121], [9.0, 9.176, 11.794], [5.662, 4.224, 6.652], [3.617, 5.633, 16.153], [3.788, 7.325, 8.42], [6.949, 9.098, 10.143], [4.448, 4.547, 23.253], [7.949, 9.799, 23.272], [6.198, 1.882, 22.157], [7.948, 0.767, 21.879], [2.546, 7.41, 20.071], [9.179, 7.726, 15.788], [6.2, 8.505, 23.641], [4.45, 3.294, 21.668], [7.952, 8.549, 21.686], [6.063, 6.381, 16.618], [4.679, 7.519, 14.651], [6.196, 5.694, 23.686], [6.195, 0.448, 23.693], [3.074, 2.775, 14.428], [6.291, 1.765, 20.114], [1.75, 5.21, 16.975], [4.301, 8.074, 19.338], [4.353, 4.089, 19.543], [6.287, 7.362, 20.052], [4.448, 0.766, 21.871], [6.737, 6.116, 18.447], [1.096, 2.681, 19.189], [4.448, 9.801, 23.268], [0.948, 0.768, 21.872], [0.948, 4.548, 23.259], [6.251, 1.436, 16.864], [4.451, 8.546, 21.685], [7.839, 3.046, 19.521], [7.947, 4.546, 23.257], [5.804, 9.738, 19.416], [2.698, 0.451, 23.689], [0.12, 4.006, 17.876], [7.725, 2.316, 17.737], [2.455, 4.251, 18.676], [2.7, 7.137, 22.166], [9.695, 3.255, 23.632], [9.476, 9.711, 18.865], [1.522, 1.332, 17.826], [4.504, 0.857, 19.364], [0.711, 8.351, 19.532], [9.701, 8.507, 23.642], [7.726, 8.959, 19.659], [6.372, 4.475, 19.688], [1.48, 7.015, 15.863], [7.949, 6.022, 21.873], [9.698, 1.885, 22.161], [4.026, 8.114, 17.243], [9.7, 7.138, 22.167], [2.7, 5.695, 23.686], [4.444, 0.489, 17.283], [7.807, 7.841, 18.078], [9.636, 7.431, 20.124], [2.904, 2.054, 20.071], [2.7, 3.255, 23.624], [0.944, 3.295, 21.675], [9.7, 0.45, 23.693], [2.698, 1.884, 22.155], [7.948, 3.295, 21.671], [4.593, 6.002, 18.838], [9.698, 5.695, 23.687], [0.95, 6.02, 21.872], [7.268, 10.272, 16.69], [0.949, 8.545, 21.685], [9.009, 9.404, 16.805], [0.948, 9.802, 23.267], [6.199, 7.137, 22.165], [6.197, 3.253, 23.626], [2.55, 10.338, 17.061], [4.859, 2.665, 18.278], [3.059, 9.811, 19.156], [4.45, 6.02, 21.868], [2.698, 8.507, 23.639], [9.631, 5.471, 16.423], [1.762, 2.942, 14.748], [2.001, 10.421, 15.17], [8.639, 4.582, 12.446], [8.461, 4.857, 18.429], [0.964, 8.948, 17.355], [9.731, 2.269, 19.97], [3.135, 5.146, 13.928], [8.446, 4.735, 13.786], [9.133, 6.42, 15.518], [1.478, 4.209, 15.282], [1.092, 7.616, 16.97], [4.715, 1.676, 13.425], [6.085, 2.351, 15.162], [6.298, 8.474, 12.625], [9.516, 4.77, 17.574], [7.031, 2.769, 14.151], [0.894, 6.8, 18.099], [9.888, 0.02, 15.456], [5.024, 4.555, 13.146]]}, "structure_after_r2SCAN": {"cell_angstrom": [10.5, 10.5, 29.0], "elements": "Si O O O O O Si Si Si O O Si O O O O Si O Si O O Si Si O O O Si O O Si O O Si Si O Si O Si O O Si Si Si O O O O O Si O O O O O O O O O Si O O O Si O Si O Si O O O Si O Hf Hf Hf O O O O O O O O O O O O Hf Hf Hf O O Hf Hf Hf O Hf Hf O Hf Hf O O O O O Hf O O O Hf Hf O Hf O O O Hf O Hf O O O O O O O O Hf O O O O O O Hf Hf Hf O Hf O O O O O B O O O O O Sm B B O B Sm O O B B O O O", "tags": "11100010111010010101100000010100011110001100100101010010101101101001010122221122211221111112112221212121112211112111221221111222221221212221112211111111111111111111", "positions_angstrom": [[8.069, 5.39, 11.165], [9.025, 5.127, 9.898], [4.874, 0.435, 10.2], [1.648, 9.165, 5.685], [3.771, 7.743, 5.307], [7.476, 1.032, 5.948], [4.863, 8.613, 13.334], [8.667, 5.42, 8.361], [4.692, 7.063, 16.203], [3.594, 7.911, 12.467], [4.871, 2.841, 11.318], [5.131, 8.196, 6.094], [0.447, 0.209, 12.932], [7.151, 5.95, 8.241], [3.136, 3.356, 7.25], [7.942, 6.979, 11.313], [9.757, 3.975, 6.339], [7.947, 3.911, 14.579], [4.71, 3.02, 7.222], [2.216, 4.073, 12.228], [1.868, 4.31, 9.452], [0.182, 9.459, 6.301], [2.316, 7.725, 6.003], [6.136, 0.165, 7.97], [9.752, 8.157, 5.963], [8.655, 4.036, 7.527], [6.038, 0.501, 6.41], [1.297, 8.889, 11.311], [9.465, 2.635, 5.533], [2.393, 4.878, 10.878], [4.958, 1.707, 6.284], [1.26, 6.576, 5.584], [10.224, 6.617, 6.148], [2.526, 7.845, 11.201], [4.603, 10.134, 13.663], [5.468, 1.984, 10.095], [6.866, 2.359, 12.986], [5.891, 5.716, 7.252], [1.317, 1.88, 8.552], [0.708, 3.971, 7.056], [6.356, 10.48, 9.548], [5.182, 4.476, 11.548], [0.189, 0.71, 8.71], [9.818, 6.382, 7.72], [6.594, 4.784, 10.865], [0.458, 9.828, 7.877], [9.933, 0.17, 5.585], [7.011, 1.432, 10.041], [9.016, 1.282, 6.301], [4.009, 5.203, 10.709], [6.062, 6.858, 6.078], [10.446, 0.346, 10.267], [9.345, 1.273, 7.922], [4.539, 5.926, 8.144], [3.483, 7.89, 9.896], [2.402, 7.455, 7.613], [0.778, 2.296, 14.493], [9.585, 5.311, 5.41], [10.527, 9.901, 11.598], [1.809, 6.386, 11.245], [4.741, 8.423, 7.665], [8.844, 6.1, 14.275], [0.686, 0.673, 14.474], [5.104, 2.772, 8.766], [7.6, 8.516, 11.546], [5.697, 9.625, 5.588], [1.774, 3.389, 8.121], [9.039, 9.242, 11.863], [5.662, 4.224, 6.652], [3.681, 5.758, 16.153], [3.788, 7.325, 8.42], [7.04, 9.168, 10.138], [4.542, 4.762, 23.23], [8.042, 10.015, 23.249], [6.292, 2.098, 22.134], [8.042, 0.983, 21.856], [2.645, 7.604, 20.05], [9.296, 7.889, 15.726], [6.294, 8.721, 23.618], [4.543, 3.51, 21.646], [8.046, 8.764, 21.663], [6.152, 6.5, 16.595], [4.736, 7.588, 14.637], [6.29, 5.91, 23.663], [6.289, 0.664, 23.67], [3.128, 2.987, 14.572], [6.368, 1.957, 20.1], [1.804, 5.364, 16.93], [4.401, 8.246, 19.303], [4.438, 4.258, 19.512], [6.393, 7.545, 20.027], [4.542, 0.982, 21.848], [6.83, 6.278, 18.422], [1.186, 2.863, 19.16], [4.541, 10.017, 23.246], [1.042, 0.984, 21.849], [1.042, 4.764, 23.236], [6.341, 1.562, 16.855], [4.544, 8.762, 21.662], [7.925, 3.214, 19.487], [8.04, 4.762, 23.234], [5.904, 9.924, 19.369], [2.792, 0.667, 23.666], [0.197, 4.152, 17.834], [7.83, 2.401, 17.745], [2.534, 4.422, 18.639], [2.794, 7.352, 22.143], [9.788, 3.47, 23.609], [9.556, 9.896, 18.805], [1.611, 1.511, 17.809], [4.586, 1.03, 19.344], [0.828, 8.529, 19.488], [9.795, 8.723, 23.619], [7.829, 9.123, 19.614], [6.455, 4.642, 19.66], [1.585, 7.194, 15.811], [8.042, 6.238, 21.85], [9.791, 2.101, 22.138], [4.14, 8.253, 17.216], [9.793, 7.354, 22.144], [2.794, 5.911, 23.664], [4.519, 0.658, 17.258], [7.909, 7.99, 18.039], [9.737, 7.643, 20.094], [2.997, 2.252, 20.052], [2.793, 3.471, 23.601], [1.037, 3.51, 21.652], [9.793, 0.666, 23.67], [2.792, 2.1, 22.132], [8.041, 3.511, 21.649], [4.691, 6.185, 18.817], [9.792, 5.911, 23.664], [1.044, 6.235, 21.85], [7.343, 10.396, 16.624], [1.042, 8.761, 21.662], [9.088, 9.56, 16.75], [1.042, 10.017, 23.245], [6.293, 7.353, 22.142], [6.291, 3.469, 23.603], [2.632, 10.534, 17.016], [4.954, 2.832, 18.261], [3.143, 9.987, 19.119], [4.543, 6.236, 21.845], [2.792, 8.723, 23.616], [9.749, 5.66, 16.405], [1.797, 3.155, 14.732], [2.094, 10.647, 15.123], [8.697, 4.674, 12.449], [8.528, 4.992, 18.361], [1.081, 9.122, 17.314], [9.826, 2.472, 19.961], [3.113, 5.49, 13.825], [8.508, 4.865, 13.785], [9.242, 6.579, 15.478], [1.454, 4.443, 15.196], [1.211, 7.793, 16.927], [4.676, 1.808, 13.447], [6.164, 2.476, 15.17], [6.346, 8.517, 12.606], [9.599, 4.917, 17.525], [7.084, 2.917, 14.15], [1.009, 6.975, 18.057], [9.986, 0.2, 15.434], [5.053, 4.712, 13.115]]}, "notes_on_the_results": {"known_limit": "Where our DFT code holds a lanthanide's 4f shell in the core, it uses pslibrary's PAW files with an added f projector. That projector was set by agreement with VASP, so a repeat in VASP isn't wholly independent. "}, "run_times": ["melt and quench of 2 cells with the learned potential PET-MAD, 64 runs (164 atoms): 2,184 to 7,458 s each on 4 vCPUs (AMD EPYC, Intel Xeon).", "r²SCAN relaxation in our DFT code, 128 runs (164 atoms): 127 to 865 s each on 16 vCPUs (AMD EPYC, Intel Xeon).", "HSE06 single point in our DFT code, 4 runs (164 atoms): 640 to 742 s each on 16 vCPUs (AMD EPYC, Intel Xeon)."]}